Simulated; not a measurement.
{"material": "amorphous Al₂O₃", "defect": "Ni in place of Al", "method": "These results are calculated by density functional theory, in the hybrid HSE06 unless a key names another functional. The film is modelled by 6 periodic cells, with no surface, which were chosen from 8 for a low energy and a wide gap. First the learned potential PET-MAD-S 1.6 quenched them from the melt at about 60 K/ps, with springs to keep hot anions from pairing. r²SCAN then aged each by keeping whichever of over 100 local disturbances lowered it, and r²SCAN+rVV10 relaxed it to zero stress. Plain r²SCAN then relaxed its atoms once more. Each site is a random Al atom of a cell. The film only relaxes about the defect, and isn't melted or annealed with it, so an impurity that was there during growth may be bonded otherwise. Our plane-wave PAW DFT code relaxed each charge at fixed volume and spin, first in r²SCAN (500 eV) from distorted starts and from the neighbouring charges' structures, and then in HSE06 (450 eV) from the best of those, at the k-point (¼, ¼, ¼), with Γ too for the band edges. Spin–orbit coupling and zero-point motion are left out. Charged cells have Kumagai and Oba's correction, and vertical levels that of Gake et al., both in our own code, with the film's dielectric constants from perturbation theory in r²SCAN, at Γ in one to three of its cells.", "known_error": "In our tests, mostly on vacancies, H and main-group guests in oxides and nitrides, a site's thermodynamic level in HSE06 moved by 0.05 eV in VASP at the same structures (root mean square), by 0.2 in a cell four times as large, and by 0.2 with 60% more starts, which moved a mean of six sites by 0.1. Most hardly moved, and a few by 1 eV or more. Those starts moved HSE06's vertical levels by 0.4 eV, and formation energies in both HSE06 and r²SCAN by 0.2, apart from two sites in Si₃N₄. Where we compared them, HSE06's gaps of such cells lay from about 1.5 eV under measured ones (SiO₂ and AlN) to about 1 over (Nb₂O₅), so whether a level near an edge is in a real film's gap isn't settled.", "check_against_measurements": "In HSE06, eleven vertical levels in amorphous oxides were 0.9 eV from measured absorption, photoemission and detrapping energies (root mean square), which misses our bar of 0.6, though an absorption also has the attraction that these leave out. The error in a change was 1.2 eV, against 2.1 for predicting none. HSE06's thermodynamic levels in two silicate glasses failed against redox potentials in melts: under 80% of pairs were in order, and changes were worse than predicting none. A melt compensates each charge and these cells don't, and the errors follow the defect's charge, by about 1 eV for each unit.", "definitions": "A level is the Fermi level at which two relaxed charges are equal in energy, whatever barrier lies between them. A vertical level keeps the atoms of its first charge, and has no attraction between electron and hole. Each method's edges are its own highest filled and lowest empty levels of the same cell with nothing added. They can be tail states, and they and the film's own traps can lie on the miscoordinated atoms that a fast quench leaves. U is the level at which a charge gains an electron less that at which it loses one. It is given only at sites where every carrier is on or beside the defect, and the spin on the Ni changes in both steps with no bond between anions made or broken, so its mean needn't be the difference of the mean levels. A carrier counts as spread if under about half of it lies in a sphere of 15 atoms' volume. So small a cell can't hold a shallow, hydrogen-like state. A state with no unpaired electron is spin-restricted. Each method has its own state of each charge, which is the lowest that it found, except that one with a spread carrier has to be 0.7 eV lower to count, and one with a carrier trapped elsewhere 0.5 eV. Charges that weren't tried can be lower, as the film itself can trap further carriers. A bond is any contact within 0.45 Å of the covalent radii's sum that no third atom bridges at over 80°. Formation energies have the Fermi level at the method's own valence edge, and exchange atoms with fcc Ni and fcc Al. They leave out what the glass itself gained, where undoing the defect shows a gain. If the Ni held all the change, its formal valence would be the charge plus 3. An atom's spin or share is that in its Voronoi cell.", "charges_tried": ["+1", "0", "−1", "−2"], "site": "2 of 6", "place_angstrom": [10.36, 4.73, 2.03], "bonds_of_the_Al_that_was_there_in_r2scan": "O at 1.77, O at 1.80, O at 1.85, O at 1.85, O at 1.96, O at 2.26 Å", "the_host_cells_atoms_by_number_of_bonds_in_r2scan": {"Al": {"4": 15, "5": 23, "6": 6}, "O": {"3": 53, "4": 13}}, "structure_before_relaxing_made_from_the_r2scan_host": {"lattice_angstrom": [[10.613, 0.201, -0.081], [0.205, 10.437, 0.081], [-0.082, 0.079, 10.507]], "positions_angstrom": {"Al1": [0.09, 1.56, 0.84], "Al2": [6.08, 9.12, 5.41], "Al3": [9.08, 7.19, 0.72], "Al4": [10.92, 10.19, 6.19], "Al5": [1.1, 4.56, 4.69], "Al6": [6.62, 8.23, 0.24], "Al7": [9.06, 8.56, 5.36], "Al8": [1.17, 6.33, 0.69], "Al9": [4.14, 3.89, 6.07], "Al10": [7.08, 5.2, 1.77], "Al11": [8.58, 2.74, 2.85], "Al12": [2.58, 0.48, 10.49], "Al13": [9.51, 4.34, 10.03], "Al14": [2.22, 7.5, 3.26], "Al15": [2.23, 0.08, 2.8], "Al16": [2.49, 2.92, 2.47], "Al17": [5.13, 1.25, 6.06], "Al18": [7.21, 7.86, 8.08], "Al19": [0.53, 5.56, 7.91], "Al20": [8.42, 10.6, 7.16], "Al21": [1.73, 3.21, 9.79], "Al22": [7.7, 0.56, 4.2], "Al23": [4.94, 3.39, 0.65], "Al24": [4.23, 6.46, 1.15], "Al25": [4.42, 6.78, 4.52], "Al26": [8.57, 10.39, 1.24], "Al27": [3.4, 0.84, 7.99], "Al28": [3.11, 9.39, 5.75], "Al29": [7.22, 7.48, 3.51], "Al30": [3.38, 5.25, 9.05], "Al31": [4.31, 8.61, 8.99], "Al32": [5.32, 0.55, 1.58], "Al33": [9.28, 2.84, 5.79], "Al34": [1.35, 7.0, 5.89], "Al35": [0.6, 8.96, 0.97], "Al36": [8.89, 1.88, 8.99], "Al37": [0.77, 8.59, 8.83], "Al38": [8.07, 4.79, 7.88], "Al39": [5.87, 0.5, 9.29], "Al40": [1.98, 2.05, 5.36], "Al41": [5.67, 2.74, 3.42], "Al42": [5.21, 6.2, 7.2], "Al43": [8.29, 5.3, 4.63], "O44": [8.32, 8.74, 7.01], "O45": [2.55, 9.13, 3.89], "O46": [5.61, 7.96, 4.1], "O47": [4.9, 7.86, 0.37], "O48": [7.68, 9.16, 4.2], "O49": [2.32, 1.61, 3.64], "O50": [1.3, 4.11, 2.92], "O51": [4.42, 4.56, 7.69], "O52": [2.65, 3.84, 5.13], "O53": [8.09, 3.51, 9.12], "O54": [4.93, 5.49, 5.53], "O55": [3.56, 0.18, 1.6], "O56": [6.92, 5.65, 3.52], "O57": [7.93, 7.68, 9.81], "O58": [6.89, 6.04, 7.9], "O59": [4.64, 10.19, 5.4], "O60": [0.76, 0.08, 1.77], "O61": [8.58, 7.0, 4.72], "O62": [9.1, 1.82, 7.19], "O63": [3.36, 1.94, 6.51], "O64": [9.35, 4.43, 3.54], "O65": [6.83, 9.94, 0.89], "O66": [7.57, 0.63, 8.7], "O67": [8.4, 4.39, 6.17], "O68": [5.33, 2.82, 5.15], "O69": [6.1, 9.01, 8.99], "O70": [10.71, 7.76, 10.08], "O71": [4.14, 6.87, 8.51], "O72": [3.13, 7.54, 5.64], "O73": [3.75, 6.57, 2.88], "O74": [10.49, 2.8, 9.6], "O75": [10.85, 8.54, 5.49], "O76": [1.85, 2.16, 0.93], "O77": [9.48, 8.92, 1.32], "O78": [8.15, 2.31, 4.53], "O79": [1.4, 6.33, 4.22], "O80": [1.78, 4.55, 8.55], "O81": [2.77, 6.14, 10.64], "O82": [0.5, 5.4, 6.19], "O83": [0.35, 2.83, 5.37], "O84": [1.73, 7.82, 1.67], "O85": [5.88, 7.9, 6.69], "O86": [1.59, 0.27, 5.76], "O87": [7.36, 7.29, 1.71], "O88": [10.36, 6.49, 1.81], "O89": [0.6, 4.6, 0.35], "O90": [8.48, 0.91, 2.59], "O91": [5.16, 1.19, 7.84], "O92": [9.6, 5.42, 8.55], "O93": [9.32, 0.88, 0.03], "O94": [9.36, 10.47, 5.44], "O95": [4.26, 3.12, 2.33], "O96": [1.21, 7.22, 7.77], "O97": [6.96, 3.41, 2.33], "O98": [9.81, 3.02, 1.61], "O99": [6.74, 0.37, 5.86], "O100": [2.28, 1.61, 9.1], "O101": [5.49, 5.13, 0.93], "O102": [5.94, 1.0, 3.18], "O103": [5.6, 1.76, 0.26], "O104": [8.56, 5.19, 0.74], "O105": [3.3, 9.5, 7.62], "O106": [3.5, 3.78, 10.14], "O107": [4.25, 10.33, 9.73], "O108": [1.6, 9.6, 10.1], "O109": [10.49, 9.99, 7.86], "Ni110": [10.36, 4.73, 2.03]}}, "gap_in_hse06_ev": 5.55, "gap_in_r2scan_ev": 4.45, "levels": [{"charges": "+1/0", "above_valence_edge_in_hse06_ev": 1.11, "below_conduction_edge_in_hse06_ev": 4.44, "above_valence_edge_in_r2scan_ev": 0.79}, {"charges": "0/−1", "above_valence_edge_in_hse06_ev": 2.19, "below_conduction_edge_in_hse06_ev": 3.37, "above_valence_edge_in_r2scan_ev": 1.84}, {"charges": "−1/−2", "above_valence_edge_in_hse06_ev": 5.25, "below_conduction_edge_in_hse06_ev": 0.3, "above_valence_edge_in_r2scan_ev": 4.25}], "vertical_levels": [{"from_charge": "+1", "to_charge": "0", "above_valence_edge_in_hse06_ev": 2.51, "below_conduction_edge_in_hse06_ev": 3.04}, {"from_charge": "0", "to_charge": "+1", "above_valence_edge_in_hse06_ev": -0.21, "below_conduction_edge_in_hse06_ev": 5.76, "notes_on_hse06": ["Here it lies within the valence band."]}, {"from_charge": "0", "to_charge": "−1", "above_valence_edge_in_hse06_ev": 3.95, "below_conduction_edge_in_hse06_ev": 1.6}, {"from_charge": "−1", "to_charge": "0", "above_valence_edge_in_hse06_ev": 0.74, "below_conduction_edge_in_hse06_ev": 4.81}, {"from_charge": "−2", "to_charge": "−1", "above_valence_edge_in_hse06_ev": 2.85, "below_conduction_edge_in_hse06_ev": 2.71}], "u_by_charge_in_hse06_ev": {"0": 1.07, "−1": 3.06}, "states_in_hse06": [{"charge": "+1", "unpaired_electrons": 0, "carriers": "on or beside the defect", "lowest_of_the_charges_tried_at_fermi_levels": "below 1.11 eV", "formation_energy_in_r2scan_ev": 5.05, "correction_included_in_hse06_ev": 0.29, "bonds_of_the_added_Ni": "O at 1.78, O at 1.81, O at 1.85, O at 1.85, O at 1.88, O at 1.91 Å", "other_minima": [{"uncorrected_energy_over_this_in_hse06_ev": 0.51, "unpaired_electrons": 2}], "unpaired_electrons_tried_in_either_method": [0, 2, 4], "starts": {"HSE06": 2, "r²SCAN": 10}, "largest_force_ev_per_angstrom": 0.027, "relaxed_positions_of_atoms_that_moved_over_0.15_angstrom": {"Al12": [2.6, 0.29, 10.49], "Al21": [1.86, 3.11, 9.76], "O50": [1.19, 4.22, 2.86], "O52": [2.63, 3.82, 4.97], "O60": [0.95, 0.11, 1.53], "O76": [1.85, 2.36, 0.95], "O89": [0.47, 4.7, 0.42], "O104": [8.66, 5.1, 0.86], "O108": [1.72, 9.39, 10.03], "Ni110": [10.2, 4.75, 1.92]}}, {"charge": "0", "unpaired_electrons": 1, "carriers": "on or beside the defect", "lowest_of_the_charges_tried_at_fermi_levels": "above 1.11 eV and below 2.19 eV", "formation_energy_in_r2scan_ev": 5.85, "bonds_of_the_added_Ni": "O at 1.79, O at 1.84, O at 1.89, O at 1.92, O at 1.97, O at 2.15 Å", "atoms_with_most_spin": [{"atom": "Ni110", "spin": 0.91}], "other_minima": [{"uncorrected_energy_over_this_in_hse06_ev": 0.35, "unpaired_electrons": 3}], "unpaired_electrons_tried_in_either_method": [1, 3], "starts": {"HSE06": 2, "r²SCAN": 14}, "largest_force_ev_per_angstrom": 0.024}, {"charge": "−1", "unpaired_electrons": 2, "carriers": "on or beside the defect", "lowest_of_the_charges_tried_at_fermi_levels": "above 2.19 eV and below 5.25 eV", "formation_energy_in_r2scan_ev": 7.69, "correction_included_in_hse06_ev": 0.09, "bonds_of_the_added_Ni": "O at 1.91, O at 1.95, O at 1.98, O at 2.07, O at 2.09, O at 2.28 Å", "atoms_with_most_spin": [{"atom": "Ni110", "spin": 1.7}], "unpaired_electrons_tried_in_either_method": [0, 2], "starts": {"HSE06": 1, "r²SCAN": 11}, "largest_force_ev_per_angstrom": 0.026, "relaxed_positions_of_atoms_that_moved_over_0.15_angstrom": {"Al4": [10.92, 10.62, 6.1], "Al5": [1.1, 4.8, 4.5], "Al9": [4.0, 3.83, 6.07], "Al11": [8.49, 2.51, 2.74], "Al29": [7.34, 7.41, 3.57], "Al34": [1.31, 7.16, 5.86], "Al37": [0.73, 8.74, 8.73], "Al43": [8.66, 5.35, 4.72], "O46": [5.7, 7.8, 4.14], "O50": [1.64, 4.32, 2.82], "O52": [2.38, 3.78, 5.27], "O56": [7.34, 5.55, 3.52], "O61": [8.7, 7.07, 4.82], "O62": [8.78, 1.91, 7.25], "O64": [9.99, 4.48, 4.05], "O75": [10.89, 8.77, 5.49], "O79": [1.38, 6.54, 4.17], "O83": [0.19, 1.94, 5.72], "O84": [1.82, 7.89, 1.53], "O86": [1.78, 0.17, 5.76], "O88": [10.42, 6.64, 1.72], "O89": [0.66, 4.64, 0.21], "O90": [8.39, 0.75, 2.62], "O93": [9.22, 1.0, 0.11], "O98": [9.91, 2.88, 1.89], "O108": [1.52, 9.75, 10.03], "O109": [10.45, 10.19, 7.78]}}, {"charge": "−2", "unpaired_electrons": 1, "carriers": "on or beside the defect", "lowest_of_the_charges_tried_at_fermi_levels": "above 5.25 eV", "formation_energy_in_r2scan_ev": 11.94, "correction_included_in_hse06_ev": 0.6, "bonds_of_the_added_Ni": "O at 1.92, O at 1.95, O at 2.03, O at 2.09 Å", "atoms_with_most_spin": [{"atom": "Ni110", "spin": 0.95}], "unpaired_electrons_tried_in_either_method": [1, 3], "starts": {"HSE06": 1, "r²SCAN": 15}, "largest_force_ev_per_angstrom": 0.018, "relaxed_positions_of_atoms_that_moved_over_0.15_angstrom": {"Al3": [9.24, 7.22, 0.52], "Al4": [10.94, 10.66, 6.11], "Al5": [1.13, 4.88, 4.45], "Al7": [9.15, 8.67, 5.41], "Al8": [1.34, 5.79, 1.2], "Al11": [8.44, 2.53, 2.69], "Al14": [2.32, 7.64, 3.18], "Al34": [1.34, 7.19, 5.9], "Al35": [0.62, 8.82, 0.88], "Al37": [0.66, 8.74, 8.75], "Al43": [8.67, 5.34, 4.69], "O45": [2.69, 9.21, 3.8], "O46": [5.73, 7.84, 4.18], "O49": [2.18, 1.73, 3.56], "O50": [1.77, 4.57, 2.63], "O52": [2.42, 3.81, 5.15], "O56": [7.27, 5.55, 3.58], "O61": [8.76, 7.07, 4.76], "O62": [8.78, 1.93, 7.2], "O64": [10.08, 4.41, 4.19], "O70": [10.52, 7.99, 9.95], "O75": [10.92, 8.79, 5.53], "O79": [1.38, 6.61, 4.18], "O81": [2.84, 5.99, 10.74], "O82": [0.66, 5.55, 6.17], "O83": [0.22, 1.95, 5.75], "O84": [1.76, 7.69, 1.59], "O86": [1.8, 0.2, 5.73], "O89": [0.74, 4.5, 0.12], "O90": [8.37, 0.76, 2.6], "O98": [9.89, 2.83, 1.86], "O104": [8.55, 5.22, 0.57], "O109": [10.45, 10.23, 7.78], "Ni110": [9.76, 4.74, 2.21]}}]}